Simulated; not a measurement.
{"formula": "FePd6Zn2", "space_group": "P4_2/mnm", "property": "plasma frequency and Fermi velocity", "method": {"name": "r²SCAN", "program": "The DFT code and BoltzTraP2 26.3.1", "known_error": "In our tests on 28 metals, its plasma frequencies missed the measured ones by 13% in the median and were mostly too high, most of all in the magnets Fe and FeSn, at 1.7 and 2.6 times the measured."}, "notes": ["BoltzTraP2 interpolated the bands from 1341 irreducible k-points. The sums over the Fermi surface are at 300 K, without spin–orbit coupling. The plasma frequency is Drude's, unscreened. All electrons are taken to have one mean free path λ, which isn't calculated. Correlations that make electrons heavier are left out.", "These are the figures of the magnetic order that is given, and can change much with that order.", "The remaining notes are on the crystal's structure and ground state.", "r²SCAN puts the magnetic metals Cr, Fe and Co too low in energy beside many of their compounds, so one that has been made can seem unstable, most of all where that element is among its competing phases.", "r²SCAN can give a metal moments that are too large, or that the real one lacks, and can choose the wrong order."], "caution": "The crystal's structure or ground state is in some doubt; see the notes after the results.", "values": {"plasma_frequency_eV": 4.58, "rms_fermi_velocity_1e5_m_per_s": 5.56, "resistivity_times_mean_free_path_1e-16_ohm_m2": 15.1, "lowest_plasma_frequency_eV": 4.42, "highest_plasma_frequency_eV": 4.66, "resistivity_times_mean_free_path_along_best_axis_1e-16_ohm_m2": 14.3, "resistivity_times_mean_free_path_along_worst_axis_1e-16_ohm_m2": 15.5, "spin_polarisation_of_current_percent": 49}, "structure": {"cell": {"a": 7.957, "c": 4.068}, "sites": [["Fe", "2a", 0, 0, 0], ["Pd", "4f", 0.366, 0.366, 0], ["Pd", "8i", 0.0217, 0.3233, 0], ["Zn", "4g", 0.3063, 0.6937, 0]], "relaxed_in": "r²SCAN", "starting_structure": "a calculated one from the Alexandria database"}, "ground_state": {"method": "r²SCAN", "program": "dft", "energy_above_hull_meV_per_atom": 6, "magnetic_order": "ferromagnetic", "kind_of_order_is_decided_in_this_method": false}, "notes_on_the_results": {"notes": ["The plasma frequency is 4.66 eV in the ab plane and 4.42 along c, with a root mean square of 4.58.", "The resistivity times λ is 15.5 × 10⁻¹⁶ Ω m² in the ab plane and 14.3 along c, with a harmonic mean of 15.1.", "The mean plasma frequency is 3.96 eV for the majority spin and 2.31 eV for the minority spin, which add in squares. In these sums the two spins have 0.16 and 0.21 states per eV and atom, with root-mean-square velocities of 7.23 and 3.76 × 10⁵ m/s. With one relaxation time, the current's spin polarisation is 49%, in favour of the majority spin.", "The remaining notes are on the crystal's structure and ground state.", "The magnetic order is undecided, since the lowest states are too close to rank with confidence."]}, "run_times": {"this_property": ["r²SCAN single point with band energies, 18 runs (18 atoms, 350 k-points, spin-polarised): from 28 s (bands at 42 k-points) to 85 s (bands at 160 k-points) on 16 vCPUs, summing to 16 min.", "BoltzTraP2, band interpolation and Boltzmann transport, 5 runs (18 atoms): from 19 s (17 bands, 42 irreducible k-points) to 38 s (18 bands, 1,341 irreducible k-points) on 4 vCPUs (AMD EPYC), summing to 2.1 min.", "Together these used 4.5 vCPU-hours."]}}